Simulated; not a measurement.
{"formula": "MoNbC", "space_group": "P-31m", "property": "random alloy", "of": {"alloy": "(Mo1-xNbx)2C", "x": 0.5}, "method": {"name": "r²SCAN on a special quasirandom cell of 63 atoms, at 0 K and without the entropy of mixing", "program": "The DFT code, and icet 4.0 for the arrangement", "known_error": "We have no test on such alloys, and in our tests on eight alloys of two metals, the mixing energy missed the measured or fitted one by 17 meV per atom on average, and by 48 in Cu–Au."}, "notes": ["Neither end member was found to have moments, and the cell was calculated without spin.", "The distances are means over each shared site's 3 nearest atoms.", "The formation energy is relative to bcc Nb, bcc Mo and graphite."], "values": {"mixing_energy_meV_per_atom": -34.2, "interaction_parameter_eV_per_shared_site": -0.205, "formation_energy_eV_per_atom": -0.376, "density_g_per_cm3": 8.44, "volume_Å3_per_atom": 13.18, "volume_above_vegards_law_percent": -0.4, "mean_nearest_neighbour_distances_Å": {"Mo–C": 2.13, "Nb–C": 2.17}}, "structure": {"cell": {"a": 5.298, "c": 4.878}, "sites": [[{"Mo": 0.5, "Nb": 0.5}, "6k", 0.3368, 0, 0.2474], ["C", "1a", 0, 0, 0], ["C", "2d", "1/3", "2/3", 0.5]], "relaxed_in": "r²SCAN", "starting_structure": "one between the relaxed Mo2C and Nb2C, both begun in the structure of Mo2C, which is a calculated one from the Open Quantum Materials Database"}, "ground_state": {"method": "r²SCAN", "program": "dft", "energy_above_hull_meV_per_atom": 75}, "notes_on_the_results": {"notes": ["Among measured and predicted phases the hull is of Nb6C5 (P3_112), Mo and Mo2C (Pbcn), and lies 109 meV per atom below the end members in this structure, from which the mixing energy is taken.", "The mixing energy takes the end members on the cell's own k-points, and would be −34.3 meV per atom with them on their usual meshes. In our tests on small cells of metals, the k-points left errors of up to 4 meV per atom in the mixing energy.", "The structure is the supercell's average, in Mo2C's symmetry, and the atoms lie up to 0.09 Å from its sites. A learned potential took the relaxation's first steps, and DFT finished it."]}, "run_times": {"this_property": ["r²SCAN single point, 12 runs: from 4 s (9 atoms, 324 k-points, light settings) to 28 s (9 atoms, 324 k-points, spin-polarised, light settings) on 4 vCPUs, summing to 2.8 min.", "r²SCAN relaxation, 2 runs (9 atoms): 16 s (392 k-points, 5 steps) and 16 s (1,100 k-points, 4 steps) on 4 vCPUs.", "r²SCAN single point with band energies (9 atoms, 8×8×8 k-mesh, bands at 266 k-points): 14 s on 4 vCPUs (Intel Xeon 6975P-C).", "The learned potential PET-MAD, first guess at the structure, which DFT may not use (9 atoms): 11 s on 4 vCPUs (AMD EPYC).", "r²SCAN single point, 7 runs (9 atoms): from 8 s (7×7×7 k-mesh, light settings) to 78 s (1,050 k-points) on 4 vCPUs (Intel Xeon), summing to 3.5 min.", "r²SCAN single point (63 atoms, 150 k-points): 6.2 min on 16 vCPUs (Intel Xeon).", "r²SCAN relaxation, 2 runs: 8 s (9 atoms, 392 k-points, 6 steps) and 3.8 min (63 atoms, 60 k-points, 5 steps) on 16 vCPUs (Intel Xeon).", "r²SCAN single point with band energies (9 atoms, 392 k-points, bands at 216 k-points): 9 s on 16 vCPUs (Intel Xeon).", "The learned potential PET-MAD, relaxations of the shaken end members, with the choice of their supercell (63 atoms): 40 s on 4 vCPUs (AMD EPYC).", "icet and the learned potential PET-MAD, search for a special quasirandom structure, and its relaxation to start DFT from (63 atoms): 28 s on 4 vCPUs (AMD EPYC).", "Together these used 3.3 vCPU-hours.", "Its runs, timed or not, include those on its pure end members."]}}